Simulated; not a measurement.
{"formula": "AlVTe2O8", "space_group": "P2_1/c", "property": "relaxed structure and ground state", "method": {"name": "HSEsol", "program": "dft", "in_general": "The crystal is relaxed with density functional theory in a plane-wave PAW code, using HSEsol, a hybrid of PBEsol with a quarter of exact exchange at short range, with spin. DFT starts from a learned potential's guess (PET-MAD or PET-OMat) where that lies near the starting structure, and from the starting structure too where the guess goes far. A few collinear magnetic orders are tried wherever a moment survives, and the relaxation keeps the starting symmetry unless such an order lowers it. All this is at 0 K, for perfectly ordered crystals, without zero-point energy, spin–orbit coupling, a Hubbard U or long-range dispersion forces. Here r²SCAN relaxes each crystal first and searches its magnetic orders. HSEsol then relaxes it again on a coarser k-mesh, and its energy is corrected to the usual mesh by the change that r²SCAN shows between the two. In HSE06, where we tested it, that leaves an error of about 2 meV per atom in an insulator, and up to 20 in a metal. Where both functionals give a crystal no moments and a gap of over 0.15 eV, and r²SCAN shows that the coarser mesh displaces its structure, that is corrected in the same way.", "caveats": ["HSEsol keeps HSE06's screening length, which HSE06's authors chose partly by its agreement with 13 solids' measured band gaps, and this crystal may have been among them."]}, "values": {"volume_Å3_per_atom": 12.68, "density_g_per_cm3": 5.03, "formation_energy_eV_per_atom": -1.905, "band_gap_eV": 4.08, "least_direct_gap_eV": 4.08, "magnetic_order": "none"}, "structure": {"cell": {"a": 7.886, "b": 4.793, "c": 17.469, "beta": 112.82}, "sites": [["Al", "4e", 0.011, 0.2461, 0.1754], ["V", "4e", 0.2706, 0.2234, 0.4272], ["Te", "4e", 0.2036, 0.6664, 0.0683], ["Te", "4e", 0.3283, 0.7389, 0.7787], ["O", "4e", 0.0321, 0.082, 0.5792], ["O", "4e", 0.0974, 0.0492, 0.9004], ["O", "4e", 0.0997, 0.5656, 0.2503], ["O", "4e", 0.2182, 0.5699, 0.8611], ["O", "4e", 0.2307, 0.0719, 0.214], ["O", "4e", 0.3283, 0.108, 0.5318], ["O", "4e", 0.3679, 0.6057, 0.1793], ["O", "4e", 0.4425, 0.1307, 0.9177]], "relaxed_in": "HSEsol", "starting_structure": "a measured one from the Crystallography Open Database", "before_relaxation": {"space_group": "P2_1/c", "cell": {"a": 7.935, "b": 4.841, "c": 17.697, "beta": 112.86}, "sites": [["Al", "4e", 0.0121, 0.2488, 0.1756], ["V", "4e", 0.2713, 0.2241, 0.4285], ["Te", "4e", 0.2065, 0.6642, 0.0697], ["Te", "4e", 0.3295, 0.7344, 0.7791], ["O", "4e", 0.0339, 0.0806, 0.5798], ["O", "4e", 0.0967, 0.0465, 0.9007], ["O", "4e", 0.0995, 0.5707, 0.2507], ["O", "4e", 0.2224, 0.5689, 0.8616], ["O", "4e", 0.2324, 0.0759, 0.2144], ["O", "4e", 0.3317, 0.1088, 0.534], ["O", "4e", 0.3723, 0.6117, 0.1797], ["O", "4e", 0.4444, 0.1263, 0.9202]]}}, "measured": ["Measured at 298 K: a = 7.935 Å, b = 4.841 Å, c = 17.697 Å and β = 112.86° (Bae et al., Inorganic Chemistry, 2016; COD 4344686). The relaxed volume is 2.8% smaller. In the measured cell, the relaxed fractional coordinates put every atom within 0.05 Å of its measured place."], "notes_on_the_results": {"notes": ["Relaxed AlVTe₂O₈: space group P2_1/c, 48 atoms in the primitive cell, 12.68 Å³ per atom, 5.03 g/cm³", "Neighbours: Al has 6 O at 1.80 to 2.02 Å [AlO₆ octahedron, uneven bonds, angles 80 to 99°]. V has 4 O at 1.59 to 1.79 Å [VO₄ tetrahedron, uneven bonds, angles 106 to 112°]. Te1 has 3 O (1 at 1.87 and 2 at 1.89 Å) [TeO₃ trigonal pyramid]. Te2 has 4 O at 1.85 to 2.11 Å. O1 and O5 have 1 Te at 1.85 to 1.87 Å and 1 Al at 1.80 to 1.94 Å (Te–O–Al 132 to 136°). O2 has 1 V at 1.67 Å and 1 Al at 1.90 Å (V–O–Al 141°). O3 has 1 Te at 1.92 Å and 2 Al at 1.96 and 2.02 Å. O4 has 1 V at 1.76 Å, 1 Al at 1.89 Å and 1 Te at 2.11 Å. O6 has 1 V at 1.79 Å and 1 Te at 1.89 Å (V–O–Te 127°). O7 has 2 Te at 1.89 and 2.02 Å (123° apart). O8 has 1 V at 1.59 Å. The shortest Al–V distance is 3.21 Å and Al–Al 3.59 Å.", "The strongest bonds, judged by their lengths, form layers, and the shortest contact between those is Te–O at 2.76 Å.", "Formation energy: −1.905 eV per atom, from fcc Al (space group Fm-3m), bcc V (space group Im-3m, ferromagnetic in the lowest state that our search found in HSEsol, unlike the real metal), trigonal Te (space group P3_121) and O₂ molecules.", "Magnetism: no moments.", "r²SCAN had relaxed the crystal to 13.10 Å³ per atom.", "Band gap (HSEsol): 4.08 eV, direct, at the zone-boundary point k = (0.5, 0, −0.5). The conduction bands are as low at the zone-boundary point k = (0.5, 0, 0), to within 0.01 eV. On this structure r²SCAN's gap is 3.12 eV, and its least direct gap is 3.13 eV. Here k is in the reciprocal axes of the conventional cell."]}, "run_times": {"this_calculation": ["The learned potential PET-OMat, first guess at the structure, which DFT may not use (48 atoms): 19 s on 4 vCPUs (AMD EPYC).", "r²SCAN single point, 2 runs (48 atoms): 21 s (70 k-points) and 32 s (16 k-points, spin-polarised) on 16 vCPUs (AMD EPYC).", "r²SCAN single point (48 atoms, 6 k-points): 10 s on 4 vCPUs (AMD EPYC).", "r²SCAN relaxation, 2 runs (48 atoms): 31 s (16 k-points, 10 steps) and 42 s (70 k-points, 2 steps) on 16 vCPUs (AMD EPYC).", "HSEsol relaxation (48 atoms, 6 k-points, 10 steps): 15 min on 16 vCPUs (AMD EPYC).", "r²SCAN single point with band energies, 3 runs (48 atoms, 18 k-points): from 17 s (bands at 37 k-points) to 53 s (bands at 53 k-points) on 16 vCPUs (AMD EPYC), summing to 93 s.", "HSEsol single point with band energies (48 atoms, 8 k-points, bands at 4 k-points): 3.3 min on 16 vCPUs (AMD EPYC).", "Together these used 6.0 vCPU-hours."]}}